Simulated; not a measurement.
{"formula": "Y2RuZn2", "space_group": "C2/m", "property": "Bader charges", "method": {"name": "r²SCAN, with Bader's analysis of the density", "program": "our DFT code", "known_error": "In our tests on over 100 crystals, our DFT code's and VASP's mean charges of an element differed by 0.01 e in the median, and by about 0.3 e at most, in perchlorates, where our DFT code's match a calculation with all the electrons."}, "notes": ["Sites are numbered by element in the order of the structure's list, and are given only where an element's atoms differ by 0.05 e or more.", "A Bader charge is not an oxidation state: in a salt it's usually smaller, and in an alloy it also counts how the atoms share the space.", "Our own script averages the atoms' charges, and gives any maximum of the density on a bond between two like atoms of a non-metal or metalloid to those atoms.", "Electrons between the atoms, as in an electride, count as an atom's unless the density has a maximum there."], "values": {"mean_charges_e": {"Y": 1.54, "Ru": -1.62, "Zn": -0.73}, "charges_of_unlike_sites_e": {"Y1": 1.58, "Y2": 1.5, "Zn1": -0.39, "Zn2": -1.07}, "mean_basin_volumes_Å3": {"Y": 17.3, "Ru": 25.7, "Zn": 22.3}}, "structure": {"cell": {"a": 10.412, "b": 3.953, "c": 10.973, "beta": 111.62}, "sites": [["Y", "4i", 0.0037, 0, 0.3365], ["Y", "4i", 0.1973, 0, 0.1281], ["Ru", "4i", 0.3004, 0, 0.6829], ["Zn", "4i", 0.3313, 0, 0.4493], ["Zn", "4i", 0.4784, 0, 0.108]], "relaxed_in": "r²SCAN", "starting_structure": "a calculated one from the Alexandria database"}, "ground_state": {"method": "r²SCAN", "program": "our DFT code", "energy_above_hull_meV_per_atom": 43, "magnetic_order": "none"}, "run_times": {"this_property": ["Our DFT code, r²SCAN single point with Bader charges (10 atoms, 432 k-points): 18 s on 16 vCPUs (AMD EPYC)."]}}